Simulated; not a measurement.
{"formula": "GeIrSe", "space_group": "P2_1", "property": "point defect", "of": {"defect": "interstitial H"}, "method": {"name": "HSE06 supercell at one k-point, with the atoms held where r²SCAN left them after a search in PBEsol, and corrected for its size", "program": "VASP 6.6.1, with our DFT code for the band gap and the permittivities, and pydefect 0.10.1 for the correction"}, "notes": ["Charges from +1 to −1 were calculated, in a supercell of 72 atoms whose images lie 11.5 Å apart. There, at one mean-value k-point, away from Γ, VASP relaxed 16 defect structures with PBEsol, and then, with r²SCAN, the best at each charge that the defect held. A relaxation stops, often at its first step in the second functional, once it is predicted to gain under 4 meV more in the first or 8 meV in the second, and that gain is counted. One that runs out of steps may have up to 50 meV left. The size correction (after Kumagai and Oba) uses a static permittivity of 24 to 25 by axis.", "This method has missed carriers that trap themselves on low-spin Co in its oxides, so it may miss one on Ir here, and a level near a band edge may in truth be deeper.", "Only its likeliest places were calculated, so a lower one may have been missed. Only the nearest neighbours are listed, so longer bonds may be left out.", "The remaining notes are on the crystal's structure and ground state.", "With spin–orbit coupling a gap in r²SCAN is usually too narrow, so it needn't be nearer the real one than the gap without."], "caution": "Some of these results are doubtful; see the notes after them.", "values": {"host_band_gap_eV": 1.35, "stable_charges": [1, 0], "transition_levels": [{"charges": "+1/0", "above_valence_band_eV": null, "below_conduction_band_eV": null}]}, "structure": {"cell": {"a": 6.167, "b": 6.13, "c": 6.267, "beta": 113.92}, "sites": [["Ge", "2a", 0.1481, 0, 0.1285], ["Ge", "2a", 0.345, 0.494, 0.4279], ["Ir", "2a", 0.2708, 0.139, 0.5432], ["Ir", "2a", 0.2771, 0.64, 0.0442], ["Se", "2a", 0.1539, 0.7529, 0.6243], ["Se", "2a", 0.3368, 0.2591, 0.9382]], "relaxed_in": "r²SCAN", "starting_structure": "a calculated one from the Alexandria database"}, "ground_state": {"method": "r²SCAN", "program": "our DFT code", "energy_above_hull_meV_per_atom": 43, "magnetic_order": "none"}, "notes_on_the_results": {"notes": ["VASP then ran HSE06 on two of the defect's structures and on the perfect cell, with the atoms held. Those are the states that were stable in r²SCAN or might become so, and the hybrid hasn't tested any other charge. The valence-band top is the perfect cell's highest level, moved by r²SCAN's step from its k-point to the true top, and the gap of 1.4 eV is HSE06's by our DFT code. These values leave out spin–orbit coupling, which narrows the ground state's gap by 0.14 eV.", "A carrier is widely spread in the hybrid. In so small a cell its exchange with itself and the size correction then make its level too deep, so that isn't settled.", "As the Fermi level rises through the gap, the defect's charge goes from +1 to 0. (+1/0) isn't settled, and came out 1.10 eV above the valence-band top and 0.25 eV below the conduction-band bottom. No negative state was found to be stable in the gap.", "Counting from the valence-band top, the study from r²SCAN's energies, in the same gap, has (+1/0) at 1.19 eV.", "At a charge of +1, it has 1 Ir at 1.64 Å. At a charge of 0, with one unpaired electron and 62% of the atoms' spin on two Ir and one Se, it has 1 Ir at 1.58 Å.", "At a charge of 0 a carrier has a wide orbital, which in so small a cell gains up to 0.10 eV too much by exchange with itself, so it may be bound that much less.", "The remaining notes are on the crystal's structure and ground state.", "The crystal lies 43 meV per atom above another structure of this formula, one built by analogy with a form of IrGeAs, in space group P2_1/c.", "At its size, the gap in r²SCAN is typically 20 to 40% too narrow, by our tests, and can be under half the real one."], "on_the_method": {"known_error": "This sort of defect wasn't checked systematically, but donors' levels deeper than 0.1 eV were 0.3 eV from measured ones on average, and anion vacancies' 0.5 eV."}}, "run_times": {"this_property": ["Our DFT code, r²SCAN single point (12 atoms, 48 k-points): 11 s on 4 vCPUs (AMD EPYC).", "Our DFT code, HSE06 single point with band energies (12 atoms, 72 k-points, bands at 7 k-points): 3.8 min on 16 vCPUs (AMD EPYC).", "Our DFT code, r²SCAN single point with band energies (12 atoms, 96 k-points, bands at 4 k-points): 20 s on 4 vCPUs (AMD EPYC).", "Our DFT code, r²SCAN DFPT Γ-point phonons, permittivity and Born charges with their ground state (12 atoms, 5×5×5 k-mesh, further k-points of its own for the field's response): 2.1 min on 16 vCPUs (AMD EPYC).", "pydefect, finite-size charge corrections, 17 runs: 2 to 4 s each on 4 vCPUs, summing to 39 s.", "Its runs, timed or not, include those on the perfect crystal, and the semilocal search for the defect's structures."]}}